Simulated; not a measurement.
{"formula": "In2CrTiF8", "space_group": "P-1", "property": "lattice thermal conductivity", "of": {"temperature_K": 600}, "method": {"name": "the phonons' Boltzmann equation with three-phonon, four-phonon and isotope scattering but none by spins, and wave-like tunnelling between branches, on forces from r²SCAN+U+rVV10", "program": "The DFT code, phono3py 4.13 and FourPhonon 1.3, with our own scripts for the force constants", "known_error": "In our tests near 300 K, some in PBEsol, crystals that were too anharmonic for this method or had imaginary modes came out at 0.3 to 4 times the measured value."}, "notes": ["The crystal is taken as perfectly ordered, and any mixing of its elements on one kind of site, as in a solid solution, would usually lower the conductivity, and greatly if their masses differ widely.", "The forces are those of the antiferromagnetic state that was calculated, at 0 K. Heat that the spins carry is left out, and so is their scattering of phonons. That scattering would lower the lattice's part, above all where the spins are disordered. In our test at 300 K, MnF₂, MnO and MnTe, and NiO and Fe₂O₃ with a U, came out at 0.7 to 1.4 times their measured conductivities, but Cr₂O₃ at 3.4 times.", "Wavevectors q are in the reciprocal axes of the conventional cell.", "The remaining notes are on the crystal's structure and ground state.", "In our tests on five chlorides and bromides, the gap in r²SCAN with a U was up to 1.5 eV too narrow. We have tested no fluoride, whose gap may be several eV too narrow.", "r²SCAN+U+rVV10 can choose the wrong magnetic order, or give one to a crystal that really has none."], "caution": "Some of these results are doubtful; see the notes after them.", "structure": {"cell": {"a": 5.033, "b": 7.09, "c": 5.421, "alpha": 106.63, "beta": 89.7, "gamma": 111.28}, "sites": [["In", "2i", 0.2744, 0.4983, 0.2421], ["Cr", "1d", 0.5, 0, 0], ["Ti", "1b", 0, 0, 0.5], ["F", "2i", 0.2162, 0.7213, 0.9373], ["F", "2i", -0.0047, 0.7203, 0.4334], ["F", "2i", 0.3666, 0.0867, 0.3315], ["F", "2i", 0.2366, 0.0831, 0.8422]], "relaxed_in": "r²SCAN+U+rVV10 (U = 1 eV on Cr and 1.4 eV on Ti)", "starting_structure": "a calculated one from the Alexandria database"}, "values": {"conductivity_W_per_m_K": null}, "ground_state": {"method": "r²SCAN+U+rVV10", "program": "dft", "energy_above_hull_meV_per_atom": 0, "magnetic_order": "antiferromagnetic"}, "notes_on_the_results": {"notes": ["The conductivity isn't settled, since at 600 K the calculated widths of its phonons are on average 15.6% of their frequencies, counting none as over 100%, and we trust this perturbation theory only up to 8%. Without four-phonon scattering, whose calculated rates are unsure once they are so high, the mean width would be 8.6%. The fitted force constants give no imaginary phonon.", "The solution itself came to 1.00 W/(m K), as a mean over directions. That and the figures below may be far off, and count as no values. In our tests, crystals that were too anharmonic mostly came out at 0.4 to 0.9 times their measured conductivities, but CuI at 4 times. The force constants were fitted to the forces in 70 randomly displaced supercells, with Born charges found by perturbation theory with PBEsol+U, on the crystal as relaxed in that, with a U of 2.8 eV on Cr and 4 eV on Ti.", "By direction, the solution came to 1.12 W/(m K) along a, 0.72 along b and 1.29 along c, and its principal values are 0.59, 1.10 and 1.31. The lowest lies 4° from the normal to a and c.", "The heat capacity is 2.78 MJ/(m³ K). In displacements as large as classical thermal motion's, the cubic forces are 29% of the harmonic ones. The strongest bonds set that figure, which says little of a loosely held atom. Over all the modes, most of which carry little heat, the phonons' widths are on average 15.6% of their frequencies, and would be 8.6% without four-phonon scattering. Four-phonon collisions make 31% of the scattering of those that carry the heat.", "Half of the heat is carried by phonons below 243 cm⁻¹, and nine tenths below 411, in a spectrum that reaches 621. Half is carried by free paths of over 0.78 nm, in modes that hold 5.9% of the heat capacity. Half is carried by phonons that are faster than 2.4 km/s, and half by those that live longer than 0.26 ps. These medians follow whichever modes still carry the heat, so more scattering can raise them. Those figures are of the mean over directions. In the worst one, half of the heat is carried by modes that hold 0.40% of the heat capacity, and the carriers' velocities have a median component that way of 1.4 km/s, and their lifetimes a median of 0.71 ps. In the best, those are 4.5%, 1.9 km/s and 0.26 ps.", "By frequency, in steps of 100 cm⁻¹ from zero, the shares of the heat are 36, 9, 11, 32, 6 and 5%. By branch, counted from the lowest at each wavevector, the first 6 carry 11, 9, 6, 2, 3 and 2%, and the other 30 together 66%.", "These are the 8 modes with the largest shares of the heat on this mesh of 693 wavevectors, each with its number of equivalent wavevectors, its frequency, speed and lifetime, and their joint share: branch 1 at q = (0, 0, 1/9), ×2, 14 cm⁻¹, 2.8 km/s, 8.3 ps, 1.8%; branch 3 at q = (1/11, 4/77, 0), ×2, 31 cm⁻¹, 3.8 km/s, 3.0 ps, 1.1%; branch 2 at q = (0, 0, 1/9), ×2, 23 cm⁻¹, 3.2 km/s, 4.1 ps, 1.1%; branch 3 at q = (1/11, −1/11, 0), ×2, 23 cm⁻¹, 3.7 km/s, 3.3 ps, 1.1%; branch 1 at q = (1/11, −1/11, 1/9), ×2, 13 cm⁻¹, 2.0 km/s, 9.2 ps, 0.9%; branch 1 at q = (1/11, 4/77, 0), ×2, 17 cm⁻¹, 2.2 km/s, 6.7 ps, 0.9%; branch 1 at q = (0, 1/7, −1/9), ×2, 19 cm⁻¹, 2.3 km/s, 5.9 ps, 0.8%; branch 2 at q = (0, 1/7, 0), ×2, 18 cm⁻¹, 2.4 km/s, 5.5 ps, 0.8%. The modes nearest Γ also stand for the longer waves that the mesh misses, so their shares, and those of the lowest frequencies, depend on the mesh. The four-phonon rates are sampled at random, so the lifetime and share of a mode that is scattered mostly that way can be far off.", "It would be 29% higher without four-phonon scattering, the same with one isotope of each element, and 1% lower by relaxation times, which treat every collision as resisting the flow. Tunnelling between modes gives 51% of it, or 0.51 W/(m K), which is left out of the shares of the heat above. Our own correction for the longest sound waves, which phono3py's mesh samples poorly, gives 3% of the conductivity. In grains of 100 nm, whose walls scatter every phonon, it is 0.99 W/(m K), or 99% as much. That includes 0.51 W/(m K) of tunnelling, which was calculated again with the walls' scattering added to the modes' widths. Of the heat in those grains, tunnelling aside, half is carried below 249 cm⁻¹ and nine tenths below 411, and the lowest three branches carry 25%. With tunnelling, the conductivity within such a grain is 1.11 W/(m K) along a, 0.71 along b and 1.27 along c. Tunnelling isn't calculated again for the mean values without four-phonon scattering and with one isotope of each element, but is held at 0.51 W/(m K).", "By the fitted force constants, the lowest optical mode at Γ is 33 cm⁻¹, moving the atoms mostly along c, with 52% of its kinetic energy on In and 31% on F; and the lowest mode of the waves that double the cell, at q = (0, 1/2, 0), is 20 cm⁻¹, moving the atoms mostly along c, with 99% of its kinetic energy on In. Under 40 cm⁻¹ the fit can be off by tens of cm⁻¹, and can hide a weak instability. A mode can be low because its atoms are heavy, so these shares needn't show which atom is held most loosely.", "At 600 K its phonons are strongly damped. Heat then also shifts their frequencies, which is left out, and can change the value by a third or more.", "A separate calculation of its harmonic spectrum, by frozen waves, found no imaginary mode at its own wavevectors.", "The remaining notes are on the crystal's structure and ground state.", "The crystal's strongest bonds, judged by their lengths, formed layers before its relaxation, and now form a three-dimensional network."]}, "run_times": {"this_property": ["Drawing of randomly displaced supercells: 2 s on 4 vCPUs (AMD EPYC).", "r²SCAN+U+rVV10 single point, 74 runs (spin-polarised): from 39 s (72 atoms, 6 k-points) to 8.6 min (120 atoms, 18 k-points) on 16 vCPUs, summing to 2.0 h.", "PBEsol+U single point, 2 runs (24 atoms, 36 k-points, spin-polarised): 9 to 11 s each on 16 vCPUs (AMD EPYC).", "PBEsol+U single point, 2 runs (24 atoms, 3×3×3 k-mesh, spin-polarised, light settings): 13 to 16 s each on 4 vCPUs (AMD EPYC).", "PBEsol+U search for the lowest filling of the orbitals, 2 runs (24 atoms, 8 k-points, spin-polarised, light settings): 11 to 82 s each on 4 vCPUs (AMD EPYC).", "PBEsol+U relaxation, 2 runs (24 atoms, spin-polarised): 21 s (36 k-points, 8 steps) and 29 s (120 k-points, 2 steps) on 16 vCPUs (AMD EPYC).", "PBEsol+U single point with band energies, 2 runs (24 atoms, 120 k-points, spin-polarised): 21 s (bands at 7 k-points) and 37 s (bands at 116 k-points) on 16 vCPUs (AMD EPYC).", "PBEsol+U DFPT permittivity and Born charges with their ground state (24 atoms, 48 k-points, further k-points of its own for the field's response, spin-polarised): 1.9 min on 16 vCPUs (AMD EPYC).", "phono3py and FourPhonon, phonon Boltzmann transport with three-phonon scattering and randomly sampled four-phonon processes, after a fit of force constants to given forces (12 atoms, 693 three-phonon q-points): 9.4 min on 16 vCPUs (AMD EPYC).", "Together these used 36 vCPU-hours."]}}